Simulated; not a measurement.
{"formula": "BaCaZnP2", "space_group": "Cmc2_1", "property": "surface energy and band edges", "of": {"face": "(0 0 1)", "terminations": ["Zn, with P at 0.60 Å beneath it as cut", "Ca, with BaP at 1.42 Å beneath it as cut"]}, "method": {"name": "r²SCAN+rVV10 on a slab", "program": "dft"}, "notes": ["The cut breaks 5.7 Ca–P (2.95 Å), 2.8 Ba–P (3.18 Å) and 2.8 Zn–P (2.61 Å) bonds per nm², besides 5.7 Ca–Zn (3.05 Å) and 2.8 Ba–P (3.92 Å) contacts, for the two new faces together.", "The slab's two sides differ, so its energy and stress are their means, and any pair of numbers is in the order of the terminations.", "The slab is bare and stoichiometric. A learned potential (PET-OMat) chose its cut."], "caution": "Some of these results are doubtful; see the notes after them.", "values": {"mean_surface_energy_J_per_m2": null, "ionisation_energy_eV": null, "electron_affinity_eV": null}, "structure": {"cell": {"a": 4.205, "b": 16.826, "c": 6.932}, "sites": [["Ba", "4a", 0, 0.2021, 0], ["Ca", "4a", 0, 0.0251, 0.2988], ["Zn", "4a", 0, 0.4114, 0.1404], ["P", "4a", 0, 0.1563, 0.5543], ["P", "4a", 0, 0.446, 0.5078]], "relaxed_in": "r²SCAN+rVV10", "starting_structure": "a calculated one from the Open Quantum Materials Database", "slab": {"atoms": 30, "thickness_A": 20.8, "surface_cell": {"a": 4.2, "b": 8.67, "gamma": 104.0}}}, "ground_state": {"method": "r²SCAN+rVV10", "program": "dft", "energy_above_hull_meV_per_atom": 0, "magnetic_order": "none"}, "notes_on_the_results": {"notes": ["As cut, the slab seems to have an electric field inside, from a polar cut or from charge that passes between its sides, and it wasn't relaxed. Another termination of this face needn't have one. Such a field tilts a slab's levels, and makes its energy depend on its thickness. So its figures are unreliable, and none is given as a value.", "The remaining notes are on the crystal's structure and ground state.", "At its size, the gap in r²SCAN+rVV10 is typically 20 to 40% too narrow, by our tests, and can be under half the real one."], "on_the_method": {"known_error": "None applies, since it gives no value."}}, "run_times": {"this_property": ["The learned potential PET-OMat, first guess at the structure, which DFT may not use (10 atoms): 12 s on 4 vCPUs (AMD EPYC).", "The learned potential PET-OMat, screening and relaxations of candidate slabs, 4 runs (at most 128 atoms): from 41 s (1 face) to 4.8 min (13 faces) on 16 vCPUs (AMD EPYC), summing to 8.2 min.", "r²SCAN+rVV10 single point, 16 runs: from 13 s (10 atoms, 160 k-points) to 3.4 min (60 atoms, 49 k-points, cell with vacuum) on 16 vCPUs (AMD EPYC), summing to 16 min.", "r²SCAN+rVV10 single point, 4 runs: from 21 s (10 atoms, 140 k-points) to 30 s (10 atoms, 147 k-points) on 4 vCPUs (AMD EPYC), summing to 98 s.", "r²SCAN+rVV10 relaxation in a fixed cell, 4 runs (cell with vacuum): from 14 s (20 atoms, 24 k-points, 4 steps) to 1.9 min (80 atoms, 8 k-points, 6 steps) on 16 vCPUs (AMD EPYC), summing to 3.7 min.", "r²SCAN+rVV10 single point with band energies, 2 runs (cell with vacuum): 51 s (30 atoms, 35 k-points, bands at 26 k-points) and 1.9 min (80 atoms, 10 k-points, bands at 14 k-points) on 16 vCPUs (AMD EPYC).", "r²SCAN+rVV10 single point with band energies, 2 runs (10 atoms, bands at 1 k-point): 12 s (80 k-points) and 16 s (135 k-points) on 4 vCPUs (AMD EPYC).", "HSE06 single point (10 atoms, 80 k-points): 27 s on 16 vCPUs (AMD EPYC).", "HSE06 single point, 2 runs (cell with vacuum): 38 s (20 atoms, 12 k-points) and 2.4 min (50 atoms, 3 k-points) on 16 vCPUs (AMD EPYC).", "Together these used 9.1 vCPU-hours.", "These runs were for 5 cuts of its faces together."]}}